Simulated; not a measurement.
{"formula": "Li4HfGeO6", "space_group": "C2", "property": "refractive index and optical absorption", "method": {"name": "r²SCAN by independent particles, moved to HSE06's gap, without excitons, local fields, phonons or spin–orbit coupling", "program": "dft", "known_error": "In our tests on 54 crystals with direct gaps over 1.2 eV, it missed the refractive index measured below the gap by 3% on average, while Abbe numbers were about a quarter too high, and absorption near the edge was often only half the measured."}, "notes": ["The remaining notes are on the crystal's structure and ground state.", "The gap in r²SCAN is typically 20 to 30% too narrow, by our tests."], "values": {"refractive_index_at_long_wavelengths": 1.84, "electronic_permittivity": 3.38, "refractive_index_at_589_nm": 1.86, "refractive_index_at_589_nm_by_polarisation": {"perpendicular to the ab plane": 1.82, "along a": 1.88, "along b": 1.88}, "birefringence_at_long_wavelengths": 0.061, "birefringence_at_589_nm": 0.066, "abbe_number": 51, "onset_of_direct_absorption_at_1_per_μm_eV": 5.96, "onset_above_band_gap_eV": 0.12, "onset_of_direct_absorption_at_10_per_μm_eV": 6.51, "direct_absorption_at_589_nm_per_μm": 0, "efficiency_of_an_ideal_solar_cell_0.5_μm_thick_by_direct_absorption_percent": 0.0}, "structure": {"cell": {"a": 5.144, "b": 8.989, "c": 5.107, "beta": 108.67}, "sites": [["Li", "2a", 0, 0, 0], ["Li", "2a", 0, 0.3021, 0], ["Li", "2a", 0, 0.6227, 0], ["Li", "2b", 0, 0.4723, 0.5], ["Hf", "2b", 0, 0.8068, 0.5], ["Ge", "2b", 0, 0.1398, 0.5], ["O", "4c", 0.2171, 0.9837, 0.7301], ["O", "4c", 0.233, 0.1446, 0.2741], ["O", "4c", 0.2332, 0.2866, 0.7282]], "relaxed_in": "r²SCAN", "starting_structure": "a calculated one from the Open Quantum Materials Database"}, "ground_state": {"method": "r²SCAN", "program": "dft", "energy_above_hull_meV_per_atom": 47, "magnetic_order": "none"}, "notes_on_the_results": {"notes": ["Every transition is moved up by 1.09 eV, which makes the least direct gap 5.93 eV, as in HSE06. The band gap in HSE06 is 5.84 eV, and without phonons nothing is absorbed between the two.", "The transition across r²SCAN's least direct gap, at Γ, is allowed: its Kane energy 2|p|²/m is 2.46 eV, as a mean over polarisations. That is summed over the 2 transitions within about 0.03 eV of the lowest.", "The polarisations' onsets lie close together: their spread, from where one reaches 1 per μm to where all do, is 0.07 eV.", "Up to 13 eV, the mean ε₂, smoothed by 0.1 eV, has peaks of 2.4 at 7.1 eV, 3.3 at 8.3 eV and 5.9 at 10.8 eV.", "The onsets share the error of HSE06's gap. In our tests on crystals other than halides to which it gave 4 to 6 eV, HSE06 missed 14 measured band gaps by 0.4 eV on average, nearly always too narrow, and 28 edges of absorption by as much, either way."]}, "run_times": {"this_property": ["HSE06 single point with band energies (12 atoms, 60 k-points, bands at 5 k-points): 29 s on 16 vCPUs (Intel Xeon).", "r²SCAN single point with independent-particle optics (12 atoms, 160 k-points, 80-point k-mesh for the optics, 78 bands, k·p interpolation between the k-points): 52 s on 4 vCPUs (Intel Xeon).", "r²SCAN single point with independent-particle optics (12 atoms, 160 k-points, 1 k-point for the optics, 25 empty bands): 30 s on 4 vCPUs (Intel Xeon).", "Together these used 13 vCPU-minutes."]}}